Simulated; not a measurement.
{"formula": "MgTe", "space_group": "R3m", "property": "dielectric response", "method": {"name": "r²SCAN perturbation theory for the field, and r²SCAN+rVV10 finite displacements for the vibrations, at 0 K", "program": "dft", "known_error": "In our tests against measurements, in r²SCAN, electronic permittivities of main-group and closed-shell compounds were typically 4% too high (65 crystals), and static ones under 20 were 4% off (85, mostly measured at room temperature)."}, "notes": ["The indices and the reflectance, at normal incidence, hold well below the gap and above the vibrations, and the polarisability is by Clausius and Mossotti's relation. A single permittivity is a mean over directions, and the single index and the reflectance follow from the mean electronic permittivity. The principal indices are listed lowest first, and the birefringence is their spread.", "Tensors have x along a and y in the plane of a and b, and a Born tensor is that of the atom at its site's listed position, with a row for each direction of the field. An element's sites are numbered in the structure's order.", "The listed frequencies are harmonic, at Γ and transverse, with each degenerate set given once. Stability away from Γ wasn't calculated.", "The static permittivity is for a cell that keeps its shape, so it leaves out any part from a piezoelectric strain.", "The values leave out spin–orbit coupling.", "The remaining notes are on the crystal's structure and ground state.", "The gap in r²SCAN+rVV10 is typically 20 to 30% too narrow, by our tests.", "With spin–orbit coupling a gap in r²SCAN+rVV10 is usually too narrow, so it needn't be nearer the real one than the gap without."], "structure": {"cell": {"a": 4.559, "c": 33.413}, "sites": [["Mg", "3a", 0, 0, 0], ["Mg", "3a", 0, 0, 0.222], ["Mg", "3a", 0, 0, 0.4444], ["Te", "3a", 0, 0, 0.0835], ["Te", "3a", 0, 0, 0.3056], ["Te", "3a", 0, 0, 0.528]], "relaxed_in": "r²SCAN+rVV10", "starting_structure": "a calculated one from the Alexandria database"}, "values": {"static_permittivity": 7.22, "electronic_permittivity": 4.96, "ionic_permittivity": 2.26, "refractive_index": 2.23, "principal_refractive_indices": [2.223, 2.223, 2.237], "birefringence": 0.015, "reflectance_below_the_gap": 0.145, "electronic_polarisability_Å3_per_formula_unit": 9.08, "static_permittivity_tensor": [[7.14, 0, 0], [0, 7.14, 0], [0, 0, 7.39]], "electronic_permittivity_tensor": [[4.94, 0, 0], [0, 4.94, 0], [0, 0, 5.01]], "born_charges_e": [{"site": "Mg1", "mean": 1.91, "tensor": [[1.91, 0, 0], [0, 1.91, 0], [0, 0, 1.9]]}, {"site": "Mg2", "mean": 1.92, "tensor": [[1.88, 0, 0], [0, 1.88, 0], [0, 0, 1.98]]}, {"site": "Mg3", "mean": 1.91, "tensor": [[1.88, 0, 0], [0, 1.88, 0], [0, 0, 1.96]]}, {"site": "Te1", "mean": -1.91, "tensor": [[-1.89, 0, 0], [0, -1.89, 0], [0, 0, -1.96]]}, {"site": "Te2", "mean": -1.91, "tensor": [[-1.89, 0, 0], [0, -1.89, 0], [0, 0, -1.94]]}, {"site": "Te3", "mean": -1.91, "tensor": [[-1.89, 0, 0], [0, -1.89, 0], [0, 0, -1.93]]}], "infrared_active_frequencies_cm-1": [36, 37, 102, 104, 238, 239, 240, 243, 275, 277], "permittivity_that_each_adds": [0.0, 0.0, 0.0, 0.0, 0.02, 0.79, 0.05, 1.39, 0.0, 0.0], "other_optical_frequencies_cm-1": [], "highest_polar_longitudinal_frequency_cm-1": 292}, "measured": ["Measured on MgTe (β, wurtzite, P63mc): static permittivity 6.1.", "Measured on MgTe (phase not stated): zone-centre LO phonon 292 cm⁻¹ (300 K, Raman spectroscopy)."], "ground_state": {"method": "r²SCAN+rVV10", "program": "dft", "energy_above_hull_meV_per_atom": 0, "magnetic_order": "none"}, "notes_on_the_results": {"notes": ["Of the 2.26 that the ions add to the mean permittivity, 1.39 comes from the vibration at 243 cm⁻¹ (kinetic energy 84% Mg and 16% Te) and 0.79 from that at 239 cm⁻¹ (84% Mg and 16% Te). The polar vibrations' mean frequency, weighted by what each adds and taken over inverse squares, is 241 cm⁻¹.", "The lowest optical vibration's kinetic energy is 84% Te and 16% Mg, and the highest one's 93% Mg."]}, "run_times": {"this_property": ["r²SCAN+rVV10 finite-difference Γ-point phonons with their ground state (6 atoms, 50 k-points): 19 s on 16 vCPUs (AMD EPYC).", "r²SCAN DFPT permittivity and Born charges with their ground state (6 atoms, 50 k-points, further k-points of its own for the field's response): 83 s on 4 vCPUs (Intel Xeon).", "Together these used 11 vCPU-minutes."]}}